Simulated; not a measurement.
{"material": "amorphous Sb₁₆Ge₁₄Se₅₃Te₁₇", "family": "selector and phase-change alloys", "design": {"base": "Se", "second": "Ge", "second_percent": 14, "third": "Te", "third_percent": 17, "fourth": "Sb", "fourth_percent": 16}, "nominal_atomic_percent": {"Ge": 14.0, "Sb": 16.0, "Se": 53.0, "Te": 17.0}, "method": "One cell of this glass, which learned potentials quenched from the melt and DFT then relaxed. One cell's values scatter about the glass's. The melts were cooled under a load, which was chosen to bring six trial glasses near their measured densities. So fast a quench leaves more disorder than a real glass has, and the composition may really crystallise or unmix. VASP then calculated the cells in r²SCAN+rVV10 at one k-point, without spin. A cell counts as relaxed if no force is over 0.15 eV/Å. A learned potential proposes how the ions follow a strain or a field, and directions in which it slides are pinned. That can leave one cell's modulus a fifth too high. The moduli are Voigt's averages, an upper bound. Neighbours are counted within 0.4 Å of the sum of their covalent radii but not across four-membered rings, and their means are over the atoms. The mean bond length averages each kind of bond's median. The formation energy is from the elements' crystals and molecules, whose runs had their own cutoff and k-meshes, with no correction. The electrons' responses are plain r²SCAN's. The spectrum is of independent electrons on a finer mesh, with the empty bands raised by HSE06's shift. Tauc's line is fitted where α is 100,000 to 400,000 per cm. The index is at 1550 nm, from that spectrum alone. The index leaves out the defects' absorption, below the Tauc gap or under 0.25 eV in r²SCAN. A nearly gapless cell's index can be a fifth from the others'.", "check_against_measurements": {"summary": "Against measurements on chalcogenide films and glasses, this method's mean error, and its root-mean-square error in a change, were: density 3% low and 4% (32 cases, and 1 with no value); Young's modulus 14% low and 20% (32 cases); index 7% high and 11% (18 cases); dielectric constant κ 4% high and 24% (8 cases, and 2 with no value); Tauc gap 22% low and 29% (27 cases). Over amorphous materials of all sorts, they were 1% high and 2% for 50 bond lengths, and 1% high and 13% for 53 coordination numbers. Between like materials the Tauc gap did no better than predicting no change. There were too few cases to judge dielectric constant κ. No formation energy or thermal conductivity was compared.", "properties": {"density": {"bar": "met", "least_change_taken_as_resolved": "10%"}, "Young's modulus": {"bar": "missed, with an error in a change of 20%, against a bar of 13% and 44% for predicting no change", "least_change_taken_as_resolved": "22%"}, "refractive index": {"bar": "missed, with an error in a change of 11%, against a bar of 3.5% and 22% for predicting no change", "least_change_taken_as_resolved": "13%"}, "mean bond length": {"bar": "missed, with an error in a change of 2.7% among films, against a bar of 2% and 22% for predicting no change", "least_change_taken_as_resolved": "4%"}, "mean coordination number": {"bar": "missed, with an error in a change of 13% (15% among films), against a bar of 10% and 69% for predicting no change", "least_change_taken_as_resolved": "17%"}}, "failed": {"Tauc gap, between like materials": "an error in a change of 29%, against a bar of 9% and 24% for predicting no change"}}, "atoms_in_the_cell": {"Ge": 14, "Sb": 16, "Se": 53, "Te": 17}, "density_g_per_cm3": 4.975, "youngs_modulus_gpa": 21.857, "mean_coordination": 2.56, "mean_bond_length_angstrom": 2.565, "formation_energy_ev_per_atom": -0.134, "static_dielectric_constant": 16.77, "refractive_index": 3.216, "tauc_gap_ev": 1.177, "bulk_modulus_gpa": 15.889, "shear_modulus_gpa": 8.6, "electronic_dielectric_constant": 9.678, "hse06_gap_between_levels_at_gamma_ev": 1.064, "failures": [], "structure_from_the_learned_potential": {"cubic_cell_side_angstrom": 14.583, "positions_angstrom": {"Ge": [[2.029, 9.191, 4.796], [13.149, 10.307, 4.729], [6.118, 9.379, 9.851], [3.579, 13.684, 13.794], [5.823, 14.043, 8.246], [10.369, 4.753, 14.089], [5.133, 5.813, 9.682], [14.341, 3.081, 8.68], [1.672, 12.171, 4.64], [1.596, 5.368, 10.994], [12.45, 3.322, 1.119], [9.074, 10.184, 3.701], [13.89, 14.564, 8.15], [7.467, 10.875, 6.922]], "Sb": [[2.498, 14.342, 10.464], [12.331, 0.308, 4.728], [4.604, 5.447, 13.157], [10.23, 6.765, 3.467], [13.62, 8.382, 0.515], [11.322, 4.39, 6.372], [10.91, 5.015, 10.505], [7.188, 12.491, 12.629], [13.598, 11.309, 12.437], [12.386, 0.46, 13.838], [6.826, 8.621, 13.477], [8.611, 13.75, 4.066], [3.806, 3.67, 3.153], [9.376, 7.307, 7.889], [1.522, 1.696, 14.544], [1.185, 5.565, 4.941]], "Se": [[7.778, 0.33, 9.31], [3.766, 1.275, 12.924], [2.424, 14.389, 5.038], [0.029, 8.456, 3.766], [10.116, 2.902, 1.001], [12.224, 9.168, 13.042], [6.155, 12.773, 6.269], [5.149, 9.941, 11.932], [8.764, 14.32, 13.673], [14.192, 12.289, 3.48], [2.077, 4.836, 13.296], [5.285, 3.953, 11.111], [5.24, 5.991, 3.268], [1.58, 8.325, 14.11], [0.372, 1.664, 6.827], [9.223, 4.716, 8.478], [13.278, 3.707, 4.588], [7.685, 11.749, 2.644], [4.599, 12.877, 9.873], [5.598, 12.854, 0.106], [0.026, 1.007, 12.531], [7.992, 10.752, 9.249], [13.797, 1.531, 1.764], [1.618, 4.973, 2.406], [8.537, 10.55, 13.718], [3.184, 7.265, 5.482], [1.392, 10.725, 6.53], [11.457, 7.094, 6.214], [10.952, 13.634, 2.948], [10.214, 6.84, 0.595], [7.454, 0.984, 2.543], [12.608, 12.572, 14.504], [10.717, 7.563, 10.107], [1.859, 3.335, 9.765], [4.497, 9.529, 8.168], [3.138, 7.015, 10.196], [8.951, 4.557, 12.229], [4.557, 1.393, 7.605], [2.826, 3.601, 5.538], [7.895, 8.15, 3.797], [12.687, 4.246, 13.5], [3.272, 10.799, 3.536], [5.455, 3.564, 0.156], [7.032, 7.202, 10.207], [12.769, 1.503, 9.616], [12.483, 13.171, 6.803], [2.039, 13.875, 1.033], [2.352, 12.398, 12.215], [12.689, 10.081, 8.846], [13.447, 5.146, 8.207], [9.636, 10.921, 5.921], [5.38, 5.138, 7.432], [0.735, 12.933, 9.034]], "Te": [[14.063, 6.886, 11.4], [9.904, 14.034, 8.035], [12.83, 5.356, 2.714], [11.45, 11.84, 10.528], [5.207, 9.49, 1.046], [6.093, 8.779, 6.231], [9.044, 4.391, 4.524], [6.606, 2.97, 8.051], [11.406, 9.787, 2.603], [0.192, 9.095, 9.778], [6.941, 5.141, 1.512], [4.216, 0.063, 3.216], [9.958, 1.472, 6.06], [3.509, 7.368, 1.434], [10.42, 14.474, 11.713], [0.764, 10.6, 0.524], [6.121, 1.592, 4.667]]}}, "structure_relaxed_by_dft": {"cubic_cell_side_angstrom": 14.598, "positions_angstrom": {"Ge": [[1.935, 9.238, 4.804], [13.113, 10.374, 4.741], [6.144, 9.396, 9.878], [3.592, 13.739, 13.828], [5.846, 14.027, 8.231], [10.358, 4.765, 14.244], [5.176, 5.857, 9.612], [14.356, 2.991, 8.888], [1.642, 12.263, 4.706], [1.798, 5.378, 10.901], [12.515, 3.307, 1.17], [9.11, 10.276, 3.701], [13.867, 14.57, 8.177], [7.515, 10.856, 6.926]], "Sb": [[2.556, 14.353, 10.471], [12.475, 0.131, 4.675], [4.65, 5.593, 13.161], [10.378, 6.918, 3.563], [13.668, 8.257, 0.308], [11.289, 4.285, 6.362], [10.693, 4.844, 10.678], [7.201, 12.549, 12.684], [13.632, 11.297, 12.395], [12.335, 0.369, 13.915], [6.866, 8.679, 13.52], [8.583, 13.855, 4.054], [4.024, 3.567, 3.232], [9.425, 7.23, 7.957], [1.439, 1.671, 14.568], [1.296, 5.489, 4.86]], "Se": [[7.781, 0.304, 9.319], [3.744, 1.306, 12.929], [2.366, 14.488, 5.11], [14.546, 8.538, 3.749], [10.178, 2.867, 1.105], [12.315, 9.056, 12.87], [6.149, 12.703, 6.273], [5.179, 9.973, 11.965], [8.756, 14.388, 13.736], [14.18, 12.426, 3.516], [2.08, 5.054, 13.239], [5.152, 4.015, 11.079], [5.234, 6.112, 3.248], [1.575, 8.27, 13.936], [0.292, 1.753, 6.911], [9.195, 4.625, 8.547], [13.273, 3.66, 4.638], [7.648, 11.807, 2.687], [4.618, 12.858, 9.858], [5.592, 12.888, 0.146], [14.54, 0.908, 12.581], [8.064, 10.715, 9.255], [13.847, 1.491, 1.819], [1.785, 4.773, 2.382], [8.576, 10.607, 13.734], [3.149, 7.329, 5.45], [1.315, 10.755, 6.564], [11.513, 7.092, 6.317], [10.929, 13.669, 2.907], [10.188, 6.868, 0.67], [7.375, 1.098, 2.587], [12.541, 12.456, 14.462], [10.799, 7.435, 10.189], [1.917, 3.252, 9.831], [4.544, 9.498, 8.154], [3.125, 7.069, 9.87], [8.792, 4.624, 12.464], [4.543, 1.346, 7.573], [2.964, 3.608, 5.583], [7.983, 8.205, 3.782], [12.682, 4.329, 13.583], [3.172, 10.871, 3.537], [5.527, 3.725, 0.159], [7.04, 7.212, 10.281], [12.697, 1.45, 9.672], [12.502, 13.119, 6.855], [2.044, 13.918, 1.051], [2.364, 12.446, 12.246], [12.474, 10.047, 8.831], [13.358, 5.123, 8.515], [9.687, 10.944, 5.937], [5.579, 5.181, 7.387], [0.711, 12.967, 9.079]], "Te": [[13.992, 6.54, 10.715], [9.947, 14.088, 8.05], [12.968, 5.333, 2.748], [11.395, 11.954, 10.564], [5.119, 9.521, 1.018], [6.137, 8.778, 6.191], [9.136, 4.456, 4.567], [6.606, 2.949, 8.094], [11.415, 9.879, 2.569], [0.076, 9.072, 9.374], [6.983, 5.372, 1.478], [4.227, 0.17, 3.355], [10.064, 1.451, 6.015], [3.524, 7.314, 1.448], [10.388, 14.592, 11.755], [0.743, 10.523, 0.338], [6.181, 1.608, 4.849]]}}, "run_times": ["melt and quench on a learned NEP in LAMMPS, and an anneal on PET-MAD-S 1.6, 6 runs (100 atoms): 1,089 to 1,115 s each on 4 vCPUs (AMD EPYC).", "r²SCAN+rVV10 relaxation in VASP, 6 runs (100 atoms): 415 to 1,372 s each on 16 vCPUs (AMD EPYC, Intel Xeon).", "r²SCAN response to a field in VASP, 4 runs (100 atoms): 1,643 to 2,824 s each on 16 vCPUs (AMD EPYC, Intel Xeon).", "r²SCAN+rVV10 force constants in VASP, 4 runs (100 atoms): 646 to 887 s each on 16 vCPUs (AMD EPYC).", "r²SCAN+rVV10 elastic constants in VASP, 6 runs (100 atoms): 925 to 1,390 s each on 16 vCPUs (AMD EPYC, Intel Xeon).", "HSE06 levels in VASP, 4 runs (100 atoms): 171 to 228 s each on 16 vCPUs (AMD EPYC, Intel Xeon).", "r²SCAN optical spectrum in VASP, 4 runs (100 atoms): 361 to 761 s each on 16 vCPUs (AMD EPYC)."]}